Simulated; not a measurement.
{"formula": "AlWO4", "space_group": "P2_1/c", "property": "altermagnetism and spin splitting", "method": {"name": "r²SCAN+U (U = 3 eV on W)", "program": "dft", "known_error": "Its classing of a given order agreed with a second analysis for all 137 antiferromagnets in our tests, so it is as sure as the calculated order and structure."}, "notes": ["These values belong to the calculated collinear order, which may well not be the real one, and another order would have others.", "The values leave out spin–orbit coupling.", "The remaining notes are on the crystal's structure and ground state.", "The gap in r²SCAN+U may be too narrow, but a U on Mo or W can also open a gap in a crystal that is really a metal.", "The magnetic orders were compared without spin–orbit coupling, which is strong on W, and can change which is lowest.", "r²SCAN+U can choose the wrong magnetic order, or give one to a crystal that really has none.", "A U can give moments to a compound with one d electron that really has none, as it does the metal SrVO₃, and VO₂, whose ions really pair."], "caution": "The crystal's structure or ground state is in some doubt; see the notes after the results.", "values": {"is_altermagnet": false, "largest_spin_moment_within_a_sphere_μB": 0.47, "best_other_order_less_best_altermagnet_meV_per_magnetic_atom": -2.1}, "structure": {"cell": {"a": 5.405, "b": 4.499, "c": 5.431, "beta": 112.84}, "sites": [["Al", "2a", 0, 0, 0], ["W", "2d", 0.5, 0, 0.5], ["O", "4e", 0.1468, 0.197, 0.3392], ["O", "4e", 0.3404, 0.6929, 0.64]], "relaxed_in": "r²SCAN+U (U = 3 eV on W)", "starting_structure": "a calculated one from the Alexandria database"}, "ground_state": {"method": "r²SCAN+U", "program": "dft", "energy_above_hull_meV_per_atom": 51, "magnetic_order": "antiferromagnetic"}, "notes_on_the_results": {"notes": ["In the calculated order, spins are parallel out to 4.50 Å, and opposed in all of the W–W pairs at 5.41 Å and in none at 5.43 Å. The real crystal's pattern can be another.", "It isn't an altermagnet, since a translation takes one spin's atoms to the other's, which makes the two spins' bands the same at every k-point. Of the orders that were searched, the best altermagnet lies 2.1 meV per W higher. That compares the best order of each sort on the structure and k-points of the search's rougher runs, and so leaves out what each gains by relaxing.", "The remaining notes are on the crystal's structure and ground state.", "The crystal lies 51 meV per atom above another structure of this formula, a measured one (COD 1544388) in space group C2/m."]}}